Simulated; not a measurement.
{"formula": "La2YIn3Te6", "space_group": "C2/m", "property": "spin–orbit splittings at the band edges", "method": {"name": "r²SCAN with spin–orbit coupling", "program": "dft", "known_error": "In our tests on 11 semiconductors with no atom heavier than tellurium, r²SCAN's split-off energies were typically 5% under the measured ones (in Carrier and Wei, arXiv:cond-mat/0403409), while its gaps are usually too narrow, and its spin splittings have had only one test against measurement (Sakano et al., arXiv:1205.3005)."}, "notes": ["The bands, and so the gap, were made self-consistent with spin–orbit coupling, with no atom moved.", "The crystal has an inversion, which with time reversal keeps every level twofold, so no band's spins are split.", "Coordinates of k are in the reciprocal axes of the conventional cell."], "caution": "The crystal's structure or ground state is in some doubt; see the notes after the results.", "values": {"r²SCAN_gap_without_the_coupling_eV": 0.37, "r²SCAN_gap_with_the_coupling_eV": 0.33, "valence_top_at": "zone-boundary point k = (0, 0, 0.5)", "conduction_bottom_at": "zone-boundary point k = (0.5, 0.5, −0.5)", "valence_spin_splitting_meV": 0, "valence_spin_splitting_coefficient_α_eV_Å": 0, "conduction_spin_splitting_meV": 0, "conduction_spin_splitting_coefficient_α_eV_Å": 0}, "structure": {"cell": {"a": 7.831, "b": 13.547, "c": 8.423, "beta": 108.02}, "sites": [["La", "4g", 0, 0.3336, 0], ["Y", "2a", 0, 0, 0], ["In", "2d", 0, 0.5, 0.5], ["In", "4h", 0, 0.1684, 0.5], ["Te", "4i", 0.2449, 0, 0.7694], ["Te", "8j", 0.2364, 0.1609, 0.2265]], "relaxed_in": "r²SCAN+rVV10", "starting_structure": "a calculated one from the Alexandria database"}, "ground_state": {"method": "r²SCAN+rVV10", "program": "dft", "energy_above_hull_meV_per_atom": 84, "magnetic_order": "none"}, "notes_on_the_results": {"notes": ["Without the coupling, neither edge is a threefold level that lies clear of the other bands, so no split-off energy is given.", "The remaining notes are on the crystal's structure and ground state.", "In r²SCAN+rVV10, a gap as narrow as this crystal's is often half the real one, or less."]}, "run_times": {"this_property": ["r²SCAN single point, 2 runs (12 atoms): 11 s (3×3×3 k-mesh) and 28 s (100 k-points) on 4 vCPUs (AMD EPYC).", "r²SCAN single point with band energies (12 atoms, 63 k-points, bands at 85 k-points): 17 s on 16 vCPUs (AMD EPYC).", "r²SCAN single point with band energies (12 atoms, 63 k-points, bands at 12 k-points): 24 s on 4 vCPUs (AMD EPYC).", "r²SCAN+SOC single point with band energies (12 atoms, 32 k-points, with a search for the band edges over many further k-points): 22 s on 16 vCPUs (AMD EPYC).", "Together these used 15 vCPU-minutes."]}}